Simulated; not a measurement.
{"property": "capture of carriers at a defect's level", "host": "wurtzite AlN", "formula": "AlN", "space_group": "P6_3mc", "defect": "Ge on a site of Al next to Ti on a site of Al", "symbol": "Ge_Al–Ti_Al", "level": "(0/-1)", "method": "Every value is calculated by DFT, and not measured, in our plane-wave PAW DFT code. Each is under its method's name: the screened hybrid HSE06; DD-r²SCAN, which is r²SCAN with a share of 1/ε∞ = 0.236 of unscreened exact exchange; the middle-range hybrid HISS; or plain r²SCAN, whose gap is too narrow. The cell has 160 sites, on r²SCAN's lattice, with one mean-value k-point and smooth cutoffs centred on 480 eV (HSE06 and HISS) and 510 eV (DD-r²SCAN and r²SCAN). Each charge's start came from a search of many sites, shapes and spins in r²SCAN and HSE06, on an earlier build. HSE06 relaxed those starts. To find two states that a downhill path joins, one charge's structure is then given the other charge and relaxed. Each method relaxed both states at those spins, and followed each along the line through the minima, with closed shells kept unpolarised. Lower electronic states were searched for at both minima's structures, and not at the other points. The points take a looser SCF tolerance than the default, which moved a test's energy by under 0.2 meV. Where the carrier leaves its orbital on the defect, the difference of the two curves is extended as a straight line. Levels have Kumagai and Oba's correction (Phys. Rev. B 89, 195205), and count from that method's own band edges. The ions beyond the cell are added, as a second vibration that a point charge displaces, to the relaxation energies, Huang–Rhys factors, light, barriers and cross-sections. Cross-sections follow Alkauskas, Yan and Van de Walle (Phys. Rev. B 90, 075202), on each method's anharmonic curves. All take HSE06's electron–phonon coupling with the bands within 26 meV of the edge, uncorrected for the cell's charge, and a point charge's Sommerfeld factor at HSE06's harmonic mean mass. That analysis is by our own code. There is no spin–orbit coupling, dispersion term, vibrational entropy or narrowing of the gap by vibrations.", "lab_check": {"result": "This kind missed most of the marks that were set before it was compared with measurements. Only its levels passed. The figures are HSE06's, mostly for Si, Ge and GaN, and no gate oxide or silicon nitride was checked.", "levels": "Passed in HSE06 and DD-r²SCAN, and missed in the other two. 55 of 57 were found, and missed by 0.13 eV on average (10% of the gap), and by up to 0.67. DD-r²SCAN's missed by 0.13, HISS's by 0.18 and r²SCAN's by 0.28. Differences within a host missed by 0.14 eV, which is 90% of their mean size, though those over 0.2 eV had the right sign in 93% of pairs. The only three in oxides (Ga₂O₃ and ZnO) were all about 0.4 eV too shallow (34 to 71% of their depth). HSE06's gaps of GaN and AlN are 8% too narrow, and the other hybrids' 5 to 16% too wide. Oxides' gaps may be further off.", "relaxation_energies": "Missed. 20 were too large by 0.17 eV on average (53% of the measured mean), as an offset and not a factor, and the other hybrids' were larger still. In GaN about 0.07 eV of that comes from how the measured ones are defined. Changes within a host were good to 28%, and those over 0.1 eV had the right sign in 96% of pairs. Ten phonon energies were 37% too low, largely as they leave out the ions beyond the cell.", "light": "Missed. All 16 energies were too low, by 0.45 eV on average (17%; DD-r²SCAN's missed by 12% and HISS's by 11%) and by up to 1.3 in ZnO, though changes over 0.2 eV within a host all had the right sign. Ten widths in GaN were within 11% on average, but their order was unreliable.", "cross_sections": "Missed badly. 30 of 44 got a value. The 16 that release under three times their relaxation energy were off by a median factor of 10, and by up to 10⁵. The other 14 were off by a median factor of about 6,000, and by up to 10¹⁰ or more, nearly all too low, as were all 7 at attractive centres.", "barriers": "Missed. The cross-sections' own had a value for only 11, which missed by 0.02 eV on average, or as much as their size. Of the 16 classical barriers on the curves, 8 were under 0.1 eV, and the rest were 0.12 to 2.3 eV. So a high barrier or a small cross-section here doesn't show that the real capture is slow."}, "known_error": "A random sample, of 69 levels of 25 defects, was repeated in HSE06 in a cell about twice as large, at one k-point. In gaps over 2 eV the levels moved by 0.3% of the gap on average, the relaxation energies by 1.5% of their mean and the barriers by 5% of theirs. In narrower gaps those were 1.3%, 7% and 27%, the last mostly in a few cases. Cross-sections typically moved under twofold, but at worst by over 10⁵ (in Ge). By the later, fuller set of those repeats, about one in nine distances between the minima, and one in seven Huang–Rhys factors, moved by 10% or more. Searching 26 crossings in all coordinates changed their barriers by about 20% of their mean, and lowered 5 by over 0.1 eV. In a small cell, VASP's HSE06 repeated 172 sums of the two relaxation energies to 0.3% of their mean in the wider gaps, and to 0.5% in the narrower. In one more it ended in another electronic state, and was 55% higher. A barrier that rests on an extended curve is rough. Searching 61 defects again, with three times the random moves, found a lower state at 7 of their 183 stable charges (4%).", "definitions": "Q is the mass-weighted distance along the straight line from the higher charge's minimum (x = 0) to the lower's (x = 1). A charge's relaxation energy is its energy at the other's structure above its own minimum. Its phonon energy is from the cell's curvature along Q about that minimum, and its Huang–Rhys factor counts the phonons in its relaxation. A barrier on the curves is the least classical energy at which the two states meet, with the carrier at its band's edge. Tunnelling or a crossing off the line can make a real activation energy far lower, and a repulsive centre's field adds to it. Marcus's is (released − λ)²/4λ, for the mean relaxation energy λ, where the two are within twofold. A capture is inverted if it releases more than the final charge's relaxation energy. Light's energies are vertical ones, between the level and that band's edge. They're given where they lie in the gap and both charges keep the carrier on the defect, and don't show that it glows. A width is at half height, for a Gaussian. It takes one vibration along the line for all those in the cell, and so is narrower than they would give wherever soft and stiff ones both take part. A cross-section is for direct capture by many phonons alone, into one final structure, and is the coefficient over √(3kT/m), with the density-of-states mass. It leaves out capture through excited or hydrogen-like states, other vibrations, Auger capture and light, so a real one can be far larger. The carrier is taken to be in its band, though many oxides trap holes by themselves. A host's atom between the sites, with an empty site beside it, has sometimes just swung aside by about 1 Å, with its bonds whole. A small v is a vacancy.", "notes_with_values_in_HSE06_unless_they_name_another_method": ["Some of these results are doubtful; see the notes after them."], "band_gap_eV": {"HSE06": 5.59, "DD-r²SCAN": 6.65, "HISS": 6.62, "r²SCAN": 4.91}, "level_above_valence_band_eV": {"HSE06": 4.33, "DD-r²SCAN": 5.05, "HISS": 5.18, "r²SCAN": 3.59}, "distance_between_the_minima_u½Å": {"HSE06": 5.48, "DD-r²SCAN": 5.56, "HISS": 5.59, "r²SCAN": 5.42}, "longest_move_of_an_atom_Å": {"HSE06": 0.96, "DD-r²SCAN": 0.98, "HISS": 0.98, "r²SCAN": 0.94}, "part_of_each_relaxation_energy_from_ions_beyond_the_cell_eV": 0.2, "states": [{"charge": 0, "net_spin_μB": 2, "structure_in_HSE06": "One Ge lies on a 4-fold site of Al, with 4 N at 1.83 to 1.89 Å. Those two atoms are 3.02 Å apart.", "relaxation_energy_eV": {"HSE06": 1.96, "DD-r²SCAN": 2.18, "HISS": 2.42, "r²SCAN": 1.68}, "phonon_energy_meV": {"HSE06": 62, "DD-r²SCAN": 64, "HISS": 66, "r²SCAN": 60}, "Huang_Rhys_factor": {"HSE06": 30.0, "DD-r²SCAN": 33.0, "HISS": 36.0, "r²SCAN": 27.0}}, {"charge": -1, "net_spin_μB": 1, "structure_in_HSE06": "One Ge lies on a 4-fold site of Al, with 3 N at 1.96 to 1.98 Å and 1 Ti at 2.62 Å. One Ti lies 0.30 Å from a 4-fold site of Al, with 4 N at 1.88 to 2.20 Å and 1 Ge at 2.62 Å. Those two atoms are 2.62 Å apart. Of the host's other atoms, these have drawn together: Al–N from 3.08 to 2.00 Å.", "relaxation_is_a_rough_one_from_an_extended_curve_in": "HSE06, DD-r²SCAN, HISS and r²SCAN", "relaxation_energy_eV": {"HSE06": 2.5, "DD-r²SCAN": 2.55, "HISS": 2.59, "r²SCAN": 2.47}, "phonon_energy_meV": {"HSE06": 53, "DD-r²SCAN": 55, "HISS": 56, "r²SCAN": 52}, "Huang_Rhys_factor": {"HSE06": 45.0, "DD-r²SCAN": 45.0, "HISS": 45.0, "r²SCAN": 45.0}}], "electron_capture": {"reaction": "Ge_Al–Ti_Al(0) + e⁻ → Ge_Al–Ti_Al(-1)", "centre": "neutral", "energy_released_eV": {"HSE06": 1.27, "DD-r²SCAN": 1.6, "HISS": 1.44, "r²SCAN": 1.31}, "barrier_rests_on_an_extended_curve_in": "HSE06, DD-r²SCAN, HISS and r²SCAN", "barrier_on_the_curves_eV": {"HSE06": "0.1 to 0.5, by where the extension begins", "r²SCAN": "0.0 to 0.5, by where the extension begins"}, "Marcus's_barrier_eV": {"HSE06": 0.1, "DD-r²SCAN": 0.06, "HISS": 0.11, "r²SCAN": 0.07}, "absorbed_light_that_frees_the_carrier_eV": {"HSE06": 3.23, "DD-r²SCAN": 3.78, "HISS": 3.86, "r²SCAN": 3.0}, "direct_multiphonon_cross_section_at_300_K_cm²": {"DD-r²SCAN": 7.8e-18, "HISS": 3e-20}, "its_range_among_the_hybrids_in_decades": 2.4, "in_HSE06": {"coupling_eV_per_u½Å": 0.096, "coupling_taken_at": "Ge_Al–Ti_Al(-1)", "Sommerfeld_factor_at_300_K": 1.0}}, "hole_capture": {"reaction": "Ge_Al–Ti_Al(-1) + h⁺ → Ge_Al–Ti_Al(0)", "centre": "attractive", "energy_released_eV": {"HSE06": 4.33, "DD-r²SCAN": 5.05, "HISS": 5.18, "r²SCAN": 3.59}, "barrier_rests_on_an_extended_curve_in": "DD-r²SCAN and HISS", "barrier_on_the_curves_eV": {"HSE06": "over 2.5"}, "Marcus's_barrier_eV": {"HSE06": 0.49, "DD-r²SCAN": 0.76, "HISS": 0.71, "r²SCAN": 0.28}, "emitted_light_eV": {"HSE06": 2.37, "DD-r²SCAN": 2.87, "HISS": 2.76, "r²SCAN": 1.91}, "its_width_at_0_K_eV": {"HSE06": 0.51, "r²SCAN": 0.49}, "doubts_on_the_cross_section": "The coupling along the line is very weak, as it is where symmetry forbids it, so other vibrations, or a band just past the edge, may carry the capture. In DD-r²SCAN and HISS the curves cross close to the minimum at which the coupling was taken, where a coupling that is linear in the move vanishes, so the cross-section may be off tenfold or more, mostly by being too small. An attractive centre often captures much faster through its hydrogen-like states.", "direct_multiphonon_cross_section_at_300_K_cm²": {"HSE06": "under 1e-24", "DD-r²SCAN": 3.8e-21, "HISS": 1.4e-20, "r²SCAN": "under 1e-24"}, "in_HSE06": {"coupling_eV_per_u½Å": 0.0036, "coupling_taken_at": "Ge_Al–Ti_Al(-1)", "Sommerfeld_factor_at_300_K": 16.0}}, "agreement_between_methods": {"the_level_lies": {"in the gap's upper half": "HSE06, DD-r²SCAN, HISS and r²SCAN"}, "the_lower_barrier_on_the_curves_is": {"the electron's": "DD-r²SCAN and HISS"}, "the_electron's_capture_is": {"not inverted": "HSE06, DD-r²SCAN, HISS and r²SCAN"}, "the_hole's_capture_is": {"inverted": "HSE06, DD-r²SCAN, HISS and r²SCAN"}, "range_of_λ_among_the_hybrids_as_percent_of_its_mean": 12}, "atoms_in_HSE06": {"orbital_that_takes_the_carrier": "By Löwdin's projections at x = 0.5 and one k-point, which can make like atoms differ, it has 31% on Ge1 (mostly s), 18% on N1 (mostly p), 12% on N4 (mostly p) and 8% on Ti1 (mostly d), and 4% on the half of the atoms that is furthest from the defect.", "bonds_and_near_distances_that_change_most_Å_from_0_to_-1": ["Al2–N1 3.176 → 1.998", "N1–Ge1 1.829 → 2.748", "Ge1–Ti1 3.021 → 2.622", "N1–Ti1 2.106 → 1.882", "Al2–N8 1.906 → 2.059", "Al1–N4 1.960 → 1.844"], "columns": "atom | place at x = 0, in Å from the defect's middle | move to x = 1, in Å | moments at x = 0 and 1, in μB | Bader charges likewise", "nearest_atoms": ["Ge1 | 0.80 0.47 -1.19 | -0.19 -0.11 0.07 | 0.03 0.03 | 2.11 1.08", "Ti1 | -0.80 -0.47 1.19 | 0.22 0.13 -0.09 | 1.53 0.79 | 1.47 1.79", "N1 | 0.95 0.55 0.63 | 0.04 0.02 0.96 | 0.04 -0.01 | -2.13 -2.23", "N2 | 2.31 -0.45 -1.81 | -0.03 0.01 -0.01 | 0.00 0.00 | -2.22 -2.25", "N3 | 0.77 2.23 -1.81 | -0.01 -0.03 -0.01 | 0.00 0.00 | -2.22 -2.25", "N4 | -0.77 -0.44 -1.73 | -0.16 -0.09 -0.23 | 0.01 0.01 | -2.21 -2.27", "N5 | -2.52 0.55 0.65 | 0.11 -0.06 0.00 | 0.04 0.02 | -2.39 -2.35", "N6 | -0.79 -2.46 0.65 | 0.01 0.13 -0.01 | 0.04 0.02 | -2.39 -2.35", "N7 | -0.79 -0.46 3.35 | -0.03 -0.02 -0.06 | 0.04 0.02 | -2.42 -2.37", "Al1 | -0.79 -0.46 -3.69 | -0.03 -0.02 -0.11 | 0.00 0.00 | 2.48 2.48", "Al2 | 0.75 0.44 3.80 | 0.05 0.03 -0.22 | 0.02 0.00 | 2.48 2.50", "N8 | 0.78 0.45 5.70 | 0.00 0.00 -0.07 | 0.00 0.00 | -2.48 -2.47"]}, "curves_in_HSE06": {"columns": "x | Q in u½Å | the cell's energy in eV above its own minimum, of Ge_Al–Ti_Al(0) | of Ge_Al–Ti_Al(-1). Brackets mark a point that the curve leaves out, as one charge's electrons are changing their state there or before it, and a dash one that wasn't obtained.", "points": ["-0.36 | -1.96 | 2.650 | (4.618)", "-0.28 | -1.53 | 1.442 | (3.411)", "-0.20 | -1.07 | 0.635 | (2.595)", "-0.12 | -0.64 | 0.202 | (2.140)", "0.00 | 0.00 | 0.000 | (1.860)", "0.12 | 0.69 | 0.174 | (1.796)", "0.25 | 1.37 | 0.607 | 1.750", "0.38 | 2.06 | 0.915 | 1.703", "0.50 | 2.74 | 0.874 | 1.422", "0.62 | 3.43 | 0.916 | 0.886", "0.75 | 4.11 | 1.064 | 0.436", "0.88 | 4.80 | 1.334 | 0.123", "1.00 | 5.48 | 1.763 | 0.000", "1.14 | 6.24 | 2.524 | 0.208", "1.23 | 6.73 | 3.283 | 0.649", "1.32 | 7.21 | 4.366 | 1.461", "1.40 | 7.65 | 5.775 | 2.673"]}, "host_crystal": {"primitive_cell_Å": ["3.1071 0.0000 0.0000", "-1.5536 2.6908 0.0000", "0.0000 0.0000 4.9789"], "supercell_matrix": [[-4, 0, 0], [1, -2, 2], [2, 5, 0]], "nearest_image_Å": 12.4, "means_over_directions_in_r²SCAN": {"optical_permittivity": 4.24, "static_permittivity": 8.23, "mean_longitudinal_optical_phonon_meV": 113}, "masses_of_one_band_and_valley_in_HSE06": {"electron": {"density_of_states": 0.3, "harmonic_mean": 0.3}, "hole": {"density_of_states": 1.6, "harmonic_mean": 0.64}}}, "notes_on_the_results": {"notes_with_values_in_HSE06_unless_they_name_another_method": ["This Ge_Al–Ti_Al(0) lies 0.08 eV above the lowest that was found at that charge, and so is metastable. The level between the two charges' lowest states is at 4.40 eV from the valence band's edge.", "Ge_Al–Ti_Al(0) is never the lowest charge (a negative U), by at least 0.00 eV: +1 and -1 are equal at 4.41 eV from the valence band's edge.", "At the other charge's structure Ge_Al–Ti_Al(0) has a lower electronic state than the one whose values are given: by 0.81 eV in r²SCAN (net spin 0 μB).", "In HSE06 the bound on the hole's barrier holds only on this straight line. Two parabolas with the mean relaxation energy would cross at under half that height, so a bent path may be far lower.", "In HSE06, DD-r²SCAN, HISS and r²SCAN an atom moves by over 0.6 Å, so one straight vibration describes the change only roughly.", "In DD-r²SCAN and HISS the curves leave out one or more points at or between the minima, from where the energy or slope breaks from their trend, so barriers beyond that are less sure."]}, "run_times": ["HSE06 relaxation and search for lower electronic states in our DFT code, 4 runs (160 atoms): 22 to 45 s each on one H100.", "HSE06 in our DFT code: both charges' relaxations, the points of both curves, and the searches for lower electronic states (160 atoms): 215 s on one H100.", "HSE06 relaxation of the perfect supercell, and band edges in the primitive cell, in our DFT code (160 atoms): 16 s on one H200.", "HSE06 electron–phonon couplings with the band edges in our DFT code (160 atoms): 62 s on one H100.", "DD-r²SCAN in our DFT code: both charges' relaxations, the points of both curves, and the searches for lower electronic states (160 atoms): 309 s on one H100.", "DD-r²SCAN relaxation of the perfect supercell, and band edges in the primitive cell, in our DFT code (160 atoms): 17 s on one H200.", "HISS in our DFT code: both charges' relaxations, the points of both curves, and the searches for lower electronic states (160 atoms): 320 s on one H100.", "HISS relaxation of the perfect supercell, and band edges in the primitive cell, in our DFT code (160 atoms): 34 s on one H200.", "r²SCAN in our DFT code: both charges' relaxations, the points of both curves, and the searches for lower electronic states (160 atoms): 993 s on 32 vCPUs (Intel Xeon 6975P-C).", "r²SCAN relaxation of the perfect supercell, and band edges in the primitive cell, in our DFT code (160 atoms): 12 s on one H200."]}